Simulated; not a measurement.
{"formula": "CsNa5Sb2", "space_group": "Immm", "property": "effective masses", "method": {"name": "r²SCAN+rVV10 without spin–orbit coupling or phonons, as the bare bands' conductivity masses, averaged over each edge's carriers at 300 K", "program": "The DFT code and BoltzTraP2 26.3.1", "known_error": "In our tests against HSE06 with spin–orbit coupling, r²SCAN's mean masses were 8% off for the electrons of 12 semiconductors and 13% off for the holes of nine, which were mostly too light."}, "notes": ["A carrier's mass is the harmonic mean over directions.", "The distance to the next band is the least at one k-point, among the states within 0.1 eV of the edge.", "Spin–orbit coupling on its heavy atoms can change the masses markedly.", "Coordinates of k are in the reciprocal axes of the conventional cell.", "The remaining notes are on the crystal's structure and ground state.", "With spin–orbit coupling a gap in r²SCAN+rVV10 is usually too narrow, so it needn't be nearer the real one than the gap without."], "caution": "Some of these results are doubtful; see the notes after them.", "structure": {"cell": {"a": 5.303, "b": 9.389, "c": 12.23}, "sites": [["Cs", "2a", 0, 0, 0], ["Na", "2d", 0.5, 0, 0.5], ["Na", "8l", 0, 0.1751, 0.3026], ["Sb", "4j", 0.5, 0, 0.2557]], "relaxed_in": "r²SCAN+rVV10", "starting_structure": "a calculated one from the Alexandria database"}, "values": {"electron_mass_mₑ": 0.17, "electron_masses_by_direction_mₑ": {"along b": 0.16, "along c": 0.16, "along a": 0.18}, "electron_density_of_states_mass_mₑ": 0.15, "effective_density_of_conduction_states_at_300_K_per_cm3": 1.5e+18, "conduction_bottom_at": "Γ", "distance_to_the_next_conduction_band_eV": 0.91, "hole_mass_mₑ": 0.88, "hole_masses_by_direction_mₑ": {"along a": 0.38, "along b": 1.3, "along c": 13}, "hole_density_of_states_mass_mₑ": 2.3, "effective_density_of_valence_states_at_300_K_per_cm3": 8.9e+19, "valence_top_at": "Γ", "distance_to_the_next_valence_band_eV": 0.0}, "ground_state": {"method": "r²SCAN+rVV10", "program": "dft", "energy_above_hull_meV_per_atom": 48, "magnetic_order": "none"}, "notes_on_the_results": {"notes": ["With spin–orbit coupling the valence top is at a point near k = (0, 0, 0.46), so the holes' masses may differ from these.", "The remaining notes are on the crystal's structure and ground state.", "In r²SCAN+rVV10, a gap as narrow as this crystal's is often half the real one, or less."]}, "run_times": {"this_property": ["r²SCAN+rVV10 single point with band energies, 2 runs (8 atoms, 80 k-points): 10 s (bands at 38 k-points) and 16 s (bands at 1 k-point) on 4 vCPUs (Intel Xeon).", "r²SCAN+rVV10 single point with band energies, 5 runs (8 atoms, 80 k-points): from 9 s (bands at 320 k-points) to 22 s (bands at 249 k-points) on 16 vCPUs, summing to 69 s.", "BoltzTraP2, band interpolation and Boltzmann transport (8 atoms, 5 bands, 705 irreducible k-points): 34 s on 4 vCPUs (AMD EPYC).", "Together these used 22 vCPU-minutes."]}}